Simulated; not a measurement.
{"formula": "LiHgGaCl4", "space_group": "C2/m", "property": "relaxed structure and formation energy", "method": {"name": "r²SCAN+rVV10", "program": "our DFT code", "known_error": "On layered crystals in our tests, it missed measured formation enthalpies by 0.08 eV per atom and volumes by 1.9% on average. Its competing phases and elements may have used any of our builds. Put on one zero, their energies agreed within 0.13 meV per atom in nine of ten, but about one magnetic run in fifty ended in another state."}, "notes": ["The values with spin–orbit coupling rest on a further run, with no atom moved. All the others leave it out. In our tests on six compounds, our DFT code and VASP differed by 0.01 eV per atom on average in the coupling's effect on the formation energy.", "The hull is built from a list of measured and predicted phases of these elements, in the same method. Most of those were relaxed by a learned potential and then loosely by DFT, which in a few left the potential's cell as it was.", "A label such as Cl1 counts that element's sites, in the structure's order.", "The formation energy is relative to bcc Li, solid Hg, α-Ga and Cl₂ molecules.", "Our list of phases has no other structure of this formula, so none was compared.", "The gap of a halide in r²SCAN+rVV10 is typically 25 to 35% too narrow, by our tests."], "values": {"formation_energy_eV_per_atom": -1.328, "energy_above_hull_meV_per_atom": 98, "cohesive_energy_eV_per_atom": 2.85, "band_gap_eV": 3.08, "gap_is_direct": false, "least_direct_gap_eV": 3.35, "density_g_per_cm3": 3.72, "volume_Å3_per_atom": 26.76, "magnetic_order": "none", "formation_energy_with_spin_orbit_eV_per_atom": -1.315, "band_gap_with_spin_orbit_eV": 3.08, "least_direct_gap_with_spin_orbit_eV": 3.35, "dimensions_of_bonding": 2, "is_polar": false, "nearest_neighbours_Å": {"Ga–Cl": 2.18, "Li–Cl": 2.38, "Hg–Cl": 3.49}, "neighbours": {"Li": "4 Cl (1 at 2.38, 2 at 2.40 and 1 at 2.41 Å) [LiCl₄ tetrahedron, angles 101 to 119°]", "Hg": "10 Cl at 3.49 to 3.92 Å, 1 Hg at 3.74 Å and 1 Ga at 3.89 Å", "Ga": "4 Cl (1 at 2.18 and 3 at 2.19 Å) [GaCl₄ tetrahedron]", "Cl1": "1 Ga at 2.18 Å, 1 Li at 2.41 Å and 2 Hg at 3.60 Å", "Cl2": "1 Ga at 2.19 Å, 1 Li at 2.38 Å and 2 Hg at 3.49 and 3.50 Å", "Cl3": "1 Ga at 2.19 Å, 1 Li at 2.40 Å and 3 Hg (1 at 3.76, 1 at 3.77 and 1 at 3.92 Å)"}, "shortest_distances_of_other_pairs_Å": {"Li–Ga": 3.97}, "lowest_mixture_of_other_formulas": [{"formula": "LiGaCl4", "space_group": "P2_1/c", "share_of_atoms": 0.857, "formation_energy_eV_per_atom": -1.663, "structure_is_from": "the Materials Project"}, {"formula": "Hg", "share_of_atoms": 0.143}], "energy_above_that_mixture_meV_per_atom": 98}, "structure": {"cell": {"a": 12.496, "b": 7.193, "c": 8.806, "beta": 108.81}, "sites": [["Li", "4i", 0.231, 0, 0.2478], ["Hg", "4i", 0.4504, 0, 0.7757], ["Ga", "4i", 0.135, 0, 0.7572], ["Cl", "4i", 0.0317, 0, 0.2121], ["Cl", "4i", 0.2625, 0, 0.9951], ["Cl", "8j", 0.1543, 0.2428, 0.6181]], "relaxed_in": "r²SCAN+rVV10", "before_relaxation": {"source": "a calculated one from the Alexandria database", "space_group": "C2/m", "cell": {"a": 12.723, "b": 7.465, "c": 9.802, "beta": 107.63}, "sites": [["Li", "4i", 0.2292, 0, 0.2186], ["Hg", "4i", 0.4515, 0, 0.7611], ["Ga", "4i", 0.1406, 0, 0.7715], ["Cl", "4i", 0.0292, 0, 0.2145], ["Cl", "4i", 0.2608, 0, 0.9883], ["Cl", "8j", 0.1681, 0.2386, 0.6523]]}}, "notes_on_the_results": {"notes": ["DFT reaches this structure both by itself and after a learned potential has taken the relaxation's first steps. No distortion of lower symmetry was looked for, except any that an order of spins or orbitals brings, so the crystal may be unstable against one.", "Through its 4 Cl, Li shares a face with 1 Hg, edges with 3 Hg, and corners with 1 Hg and 4 Ga. Through its 10 Cl, Hg shares faces with 1 Li, 1 Hg and 1 Ga, edges with 3 Li, 3 Hg and 2 Ga, and corners with 1 Li, 6 Hg and 3 Ga. Through its 4 Cl, Ga shares a face with 1 Hg, edges with 2 Hg, and corners with 4 Li and 3 Hg.", "The strongest bonds, judged by their lengths, form layers, and the shortest contact between those is Cl–Cl at 3.64 Å.", "No moments survive from a start with parallel spins.", "The band gap is indirect, from a point near k = (0.19, 0.55, −0.46) to a point near k = (0.04, 0, 0.34). The least direct gap lies at a point near k = (0.96, 0, −0.08). Here k is in the reciprocal axes of the conventional cell."]}, "run_times": {"relaxation_and_ground_state": ["The learned potential PET-MAD, first guess at the structure, which DFT may not use (14 atoms): 10 s on 4 vCPUs (AMD EPYC).", "Our DFT code, r²SCAN+rVV10 single point, 3 runs (14 atoms): from 11 s (18 k-points) to 31 s (24 k-points, spin-polarised) on 4 vCPUs (Intel Xeon), summing to 70 s.", "Our DFT code, r²SCAN+rVV10 relaxation, 4 runs (14 atoms): from 7 s (120 k-points, 2 steps) to 19 s (24 k-points, 10 steps) on 16 vCPUs, summing to 48 s.", "Our DFT code, r²SCAN+rVV10 single point with band energies, 3 runs (14 atoms, 30 k-points): from 10 s (bands at 50 k-points) to 25 s (bands at 74 k-points) on 16 vCPUs (Intel Xeon), summing to 45 s.", "Our DFT code, r²SCAN+rVV10+SOC single point with band energies (14 atoms, 18 k-points, bands at 14 k-points): 17 s on 16 vCPUs (Intel Xeon).", "Together these used 35 vCPU-minutes."]}}